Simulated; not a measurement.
{"title": "The residual resistivity of ZrSi2 (C49) with vacancies on sites of Zr, 5.9 for each 100 of all its sites, which is 18% of its Zr sites", "composition, at.%": {"Zr": 29.2, "Si": 70.8}, "the perfect crystal": "ZrSi2 (C49), Cmcm (63)", "series": ["The residual resistivity of ZrSi2 (C49) with vacancies on sites of Zr", "The residual resistivity of ZrSi2 (C49) with defects, about 6 for each 100 of all the crystal's sites", "The residual resistivity of silicides with vacancies on sites of the other element, about 6 for each 100 of all the crystal's sites"], "method": "The Kubo–Greenwood formula, summed by our own script on the levels and velocities of plane-wave PAW DFT in VASP 6.6.1, in r²SCAN, PBEsol and LDA, all on structures that PBEsol relaxed at 400 eV on 2×2×2 k-points. Each method has one self-consistent run on each cell, on 8 other inequivalent k-points, at 400 eV, with a Gaussian smearing of 0.1 eV and the PBE PAW datasets Si and Zr_sv. The runs have no spin, and no moments were tried. A periodic cell conducts perfectly by itself, so each one's conductivity, as a mean over directions, was summed with an added scattering rate η of 0.1 to 0.5 eV (a Lorentzian's half width), and fitted to 1/(ρ + aη) + cη. The result is the cells' mean ρ, and the extrapolation is our own. The atoms are at rest, so it leaves out phonons, as well as grain boundaries, surfaces, spin–orbit coupling and localisation beyond the cell.", "structures found by": "Three supercells of different shapes each had 68 Zr and 136 Si sites. In each, 12 random Zr atoms were taken out. Each cell was shaken and relaxed on the learned potential PET-MAD, and PBEsol then relaxed its atoms and its cell. The disorder is frozen in, and wasn't annealed. We didn't calculate whether the crystal would hold so much, or would hold it in this form, so a real film may instead have other defects, clusters or a second phase.", "our tests": "We compared about 680 of our results with about 3 defects for each 100 sites, in PBEsol, with the dilute limit by another method and program, which they needn't match exactly. In hosts with ample carriers, about 530 defects with no spin gave a median of 0.99 times that limit, with four fifths between 0.78 and 1.22 times, and all between 0.3 and 2.5. Another 70 weak scatterers, whose limit is under 5 µΩ·cm, gave 0.8 to 2.3 times, and 34 that were run with spin 0.2 to 1.9. In semimetals and other hosts with few carriers, 46 gave 0.1 to 3.3 times. That leaves out the cases that we call unresolved and ten whose guests lay in another place, and no larger amount was compared. The functionals share these errors, so their spread is no bound on them.", "lab check": "This method narrowly passed its lab check on crystals. r²SCAN (or PBEsol, for three with moments) was off by a factor of 1.32 on average, where our limit for passing is 1.35, against the measured residual resistivities of 21 crystals with 2 to 26% of vacancies or solutes. It gave 0.6 to 1.3 times the measured value, but 3.5 times for one nitride whose perfect crystal is unstable. It put in the right order all ten pairs that differ only in amount, and whose measured values differ by over 20%. None had interstitials or exchanged atoms, and none was of NiAl, TiN, Ru, Mo, Rh or Ir.", "results": {"r²SCAN": {"the residual resistivity, in µΩ·cm": 142, "the same from each cell alone, µΩ·cm": [140, 129, 158], "the same from η of 0.2 to 0.6 eV, µΩ·cm": 150, "the same for the perfect crystal, which should give zero, µΩ·cm": 5.4, "states at the Fermi level, per eV and atom": 0.27, "the perfect crystal's states there": 0.2}, "PBEsol": {"the residual resistivity, in µΩ·cm": 146, "the same from each cell alone, µΩ·cm": [143, 134, 161], "the same from η of 0.2 to 0.6 eV, µΩ·cm": 153, "the same for the perfect crystal, which should give zero, µΩ·cm": 6.1, "states at the Fermi level, per eV and atom": 0.29, "the perfect crystal's states there": 0.23}, "LDA": {"the residual resistivity, in µΩ·cm": 147, "the same from each cell alone, µΩ·cm": [144, 135, 162], "the same from η of 0.2 to 0.6 eV, µΩ·cm": 154, "the same for the perfect crystal, which should give zero, µΩ·cm": 6.2, "states at the Fermi level, per eV and atom": 0.29, "the perfect crystal's states there": 0.23}}, "the methods' range, as % of their mean": 3, "the resistivity over the number of defects for each 100 of all the sites, µΩ·cm": {"r²SCAN": 24, "PBEsol": 25, "LDA": 25}, "each element's rough share of the states at the Fermi level within the atoms' spheres, in r²SCAN, %": {"Zr": 58, "Si": 42}, "the relaxed cells, in PBEsol": {"density, g/cm³": 4.63, "the perfect crystal's density, g/cm³": 5.0, "swelling over the perfect crystal with as many sites, % by volume (unsure by 0.5 points or more)": -3.7, "the largest principal strain of any cell against the perfect crystal, at equal volumes, % (unsure by up to 2 points)": 1.1, "rms move of the atoms from their sites, Å": 0.17, "shortest and typical distance from an atom of the first element to the nearest of the second, Å": {"Zr–Zr": [3.35, 3.45], "Zr–Si": [2.59, 2.66], "Si–Si": [2.29, 2.47]}}, "the first cell": {"vectors, Å": [[0.017, -14.234, -0.007], [3.63, -0.01, -14.557], [14.535, -0.015, 3.643]], "atoms, Å": [["Si", 5.25, -13.51, -11.64], ["Si", 5.44, -0.66, -13.67], ["Si", 5.44, -10.7, -13.65], ["Si", 5.48, -3.6, -11.85], ["Si", 3.66, -6.36, -4.6], ["Si", 3.85, -8.05, -6.47], ["Si", 3.65, -3.46, -6.41], ["Si", 3.66, -10.95, -4.53], ["Si", 3.66, -6.34, -0.93], ["Si", 3.66, -7.89, -2.74], ["Si", 3.67, -3.57, -2.74], ["Si", 3.65, -10.8, -0.95], ["Si", 7.29, -6.44, -11.77], ["Si", 3.68, -7.93, 0.9], ["Si", 3.65, -3.55, 0.9], ["Si", 7.27, -10.7, -11.78], ["Si", 4.99, -13.47, -8.27], ["Si", 5.3, -1.12, -9.72], ["Si", 5.41, -10.59, -9.93], ["Si", 5.47, -3.31, -8.2], ["Si", 5.11, -13.25, -4.57], ["Si", 5.39, -0.72, -6.39], ["Si", 5.42, -10.54, -6.46], ["Si", 5.54, -3.43, -4.55], ["Si", 5.29, -13.31, -1.02], ["Si", 5.52, -0.69, -2.82], ["Si", 5.41, -10.78, -2.71], ["Si", 5.47, -3.57, -0.93], ["Si", 9.07, -13.56, -11.72], ["Si", 5.43, -0.7, 0.9], ["Si", 5.46, -10.68, 0.94], ["Si", 9.06, -3.6, -11.84], ["Si", 7.22, -6.49, -8.19], ["Si", 7.07, -8.12, -9.91], ["Si", 7.29, -3.48, -9.96], ["Si", 7.23, -10.61, -8.22], ["Si", 7.33, -6.61, -4.55], ["Si", 7.24, -8.15, -6.39], ["Si", 7.3, -3.33, -6.37], ["Si", 7.3, -10.65, -4.57], ["Si", 7.46, -6.42, -0.87], ["Si", 7.65, -8.15, -2.69], ["Si", 7.28, -3.46, -2.8], ["Si", 7.33, -10.65, -0.9], ["Si", 11.07, -6.31, -11.98], ["Si", 7.5, -8.02, 0.83], ["Si", 7.29, -3.63, 0.91], ["Si", 10.91, -10.72, -11.79], ["Si", 8.98, -13.68, -8.09], ["Si", 8.85, -1.02, -9.85], ["Si", 9.09, -10.72, -9.99], ["Si", 9.05, -3.53, -8.19], ["Si", 8.96, -13.66, -4.66], ["Si", 8.56, -1.14, -6.36], ["Si", 9.07, -10.59, -6.32], ["Si", 9.06, -3.52, -4.55], ["Si", 9.07, -13.54, -0.97], ["Si", 8.88, -0.99, -2.86], ["Si", 9.07, -10.43, -2.77], ["Si", 9.07, -3.67, -0.86], ["Si", 12.74, -13.48, -11.79], ["Si", 9.07, -0.8, 0.93], ["Si", 9.09, -10.59, 0.88], ["Si", 12.7, -3.68, -11.88], ["Si", 11.08, -6.26, -8.0], ["Si", 10.9, -7.74, -9.99], ["Si", 10.91, -3.57, -9.98], ["Si", 10.89, -10.69, -8.17], ["Si", 10.93, -6.4, -4.58], ["Si", 10.75, -8.0, -6.29], ["Si", 10.94, -3.66, -6.35], ["Si", 10.85, -10.6, -4.57], ["Si", 10.66, -6.4, -0.87], ["Si", 10.57, -8.04, -2.75], ["Si", 10.9, -3.56, -2.75], ["Si", 10.85, -10.62, -0.92], ["Si", 10.84, -6.28, 2.62], ["Si", 10.69, -7.97, 0.83], ["Si", 10.86, -3.65, 0.87], ["Si", 14.54, -10.71, -11.81], ["Si", 12.77, -13.49, -8.16], ["Si", 12.72, -0.89, -9.96], ["Si", 12.73, -10.73, -9.96], ["Si", 12.72, -3.68, -8.11], ["Si", 12.78, -13.43, -4.54], ["Si", 12.73, -0.8, -6.34], ["Si", 12.75, -10.71, -6.36], ["Si", 12.72, -3.69, -4.59], ["Si", 12.76, -13.45, -0.96], ["Si", 12.71, -0.81, -2.75], ["Si", 12.76, -10.7, -2.74], ["Si", 12.73, -3.53, -0.93], ["Si", 12.74, -13.5, 2.69], ["Si", 12.72, -0.86, 0.86], ["Si", 12.72, -10.68, 0.87], ["Si", 12.75, -3.71, 2.76], ["Si", 14.59, -6.13, -8.18], ["Si", 14.64, -7.7, -9.98], ["Si", 14.6, -3.66, -9.99], ["Si", 14.56, -10.71, -8.15], ["Si", 14.33, -6.09, -4.65], ["Si", 14.5, -7.73, -6.36], ["Si", 14.55, -3.64, -6.32], ["Si", 14.56, -10.68, -4.55], ["Si", 14.56, -6.36, -0.93], ["Si", 14.55, -7.83, -2.8], ["Si", 14.55, -3.57, -2.72], ["Si", 14.54, -10.69, -0.95], ["Si", 14.36, -6.18, 2.81], ["Si", 14.55, -7.87, 0.92], ["Si", 14.55, -3.57, 0.87], ["Si", 14.52, -10.68, 2.71], ["Si", 16.56, -13.47, -8.07], ["Si", 16.35, -0.78, -9.99], ["Si", 16.37, -10.67, -10.01], ["Si", 16.38, -3.71, -8.23], ["Si", 2.47, -13.0, -8.23], ["Si", 16.64, -0.76, -6.16], ["Si", 16.42, -10.74, -6.36], ["Si", 16.44, -3.48, -4.54], ["Si", 2.24, -13.24, -4.6], ["Si", 2.11, -0.6, -6.53], ["Si", 1.88, -10.7, -6.4], ["Si", 1.84, -3.56, -4.57], ["Si", 2.01, -13.25, -1.02], ["Si", 1.88, -0.59, -2.76], ["Si", 1.87, -10.73, -2.75], ["Si", 1.85, -3.56, -0.93], ["Si", 3.52, -6.25, -11.89], ["Si", 3.57, -7.82, -13.69], ["Si", 3.63, -3.65, -13.67], ["Si", 3.63, -10.77, -11.82], ["Si", 3.73, -6.41, -8.15], ["Si", 3.79, -7.92, -9.97], ["Si", 3.66, -3.48, -9.97], ["Si", 3.67, -10.68, -8.18], ["Zr", 5.47, -5.7, -13.66], ["Zr", 5.44, -8.61, -11.89], ["Zr", 3.64, -1.47, -4.53], ["Zr", 3.65, -1.44, -0.93], ["Zr", 7.25, -12.78, -13.55], ["Zr", 7.2, -1.46, -11.84], ["Zr", 5.46, -5.61, -10.01], ["Zr", 5.5, -5.56, -6.35], ["Zr", 5.46, -8.65, -4.48], ["Zr", 5.51, -5.67, -2.75], ["Zr", 5.5, -8.62, -0.93], ["Zr", 5.47, -5.68, 0.9], ["Zr", 9.12, -8.59, -11.81], ["Zr", 7.18, -12.81, -9.93], ["Zr", 7.12, -12.75, -6.43], ["Zr", 7.28, -12.74, -2.76], ["Zr", 7.24, -1.48, -0.88], ["Zr", 7.27, -12.78, 0.91], ["Zr", 10.87, -1.51, -11.8], ["Zr", 9.11, -5.66, -9.97], ["Zr", 9.09, -8.59, -8.23], ["Zr", 9.03, -5.63, -6.39], ["Zr", 9.07, -5.63, -2.8], ["Zr", 12.74, -8.62, -11.71], ["Zr", 10.9, -12.83, -9.95], ["Zr", 10.87, -1.5, -8.12], ["Zr", 10.9, -12.77, -6.35], ["Zr", 10.87, -1.48, -4.59], ["Zr", 10.88, -12.74, -2.78], ["Zr", 10.86, -1.47, -0.95], ["Zr", 10.9, -12.77, 0.88], ["Zr", 10.91, -1.55, 2.72], ["Zr", 12.72, -5.65, -10.01], ["Zr", 12.72, -8.58, -8.19], ["Zr", 12.7, -8.58, -4.53], ["Zr", 12.67, -5.68, -2.67], ["Zr", 12.69, -8.58, -0.94], ["Zr", 12.71, -5.66, 0.83], ["Zr", 12.69, -8.57, 2.67], ["Zr", 14.59, -12.82, -9.98], ["Zr", 14.59, -1.54, -8.12], ["Zr", 14.66, -12.82, -6.32], ["Zr", 14.56, -1.51, -4.54], ["Zr", 14.7, -12.81, -2.77], ["Zr", 14.61, -1.44, -0.96], ["Zr", 14.58, -12.78, 0.87], ["Zr", 14.55, -1.51, 2.72], ["Zr", 16.38, -8.59, -8.13], ["Zr", 16.39, -5.66, -6.29], ["Zr", 16.38, -8.6, -4.57], ["Zr", 1.83, -5.65, -6.42], ["Zr", 1.86, -8.62, -4.59], ["Zr", 1.82, -5.68, -2.73], ["Zr", 1.84, -8.62, -0.92], ["Zr", 3.65, -12.79, -13.71], ["Zr", 3.64, -1.54, -11.88]]}, "run_times": ["relaxations with the learned potential PET-MAD, and not DFT, 4 runs (192 to 204 atoms): 17 to 67 s each on 4 vCPUs (AMD EPYC, Intel Xeon).", "PBEsol relaxation, in VASP, 6 runs (192 to 204 atoms): 447 to 6,633 s each on 32 vCPUs (AMD EPYC, Intel Xeon).", "r²SCAN single point with optical matrix elements, in VASP, 6 runs (192 to 204 atoms): 1,566 to 3,017 s each on 32 vCPUs (AMD EPYC, Intel Xeon).", "PBEsol single point with optical matrix elements, in VASP, 6 runs (192 to 204 atoms): 1,010 to 1,973 s each on 32 vCPUs (AMD EPYC, Intel Xeon).", "LDA single point with optical matrix elements, in VASP, 6 runs (192 to 204 atoms): 1,238 to 1,901 s each on 32 vCPUs (AMD EPYC, Intel Xeon)."]}